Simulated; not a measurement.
{"formula": "RuP2", "space_group": "Pnnm", "property": "dielectric response", "method": {"name": "r²SCAN perturbation theory, at 0 K", "program": "dft", "known_error": "In our tests against measurements, in r²SCAN, electronic permittivities over 5, in transition metals' compounds, were typically 16% too high (12 crystals), and static ones from 20 to 40 were 16% off (20, mostly measured at room temperature)."}, "notes": ["In our tests on crystals that have gaps under 1.5 eV and no Pb or Bi, the electronic permittivity was up to 40% off.", "The indices and the reflectance, at normal incidence, hold well below the gap and above the vibrations, and the polarisability is by Clausius and Mossotti's relation. A single permittivity is a mean over directions, and the single index and the reflectance follow from the mean electronic permittivity. The principal indices are listed lowest first, and the birefringence is their spread.", "Tensors have x along a and y in the plane of a and b, and a Born tensor is that of the atom at its site's listed position, with a row for each direction of the field.", "The listed frequencies are harmonic, at Γ and transverse, with each degenerate set given once. Stability away from Γ wasn't calculated."], "caution": "Some of these results are doubtful; see the notes after them.", "values": {"static_permittivity": 28.5, "electronic_permittivity": 17.4, "ionic_permittivity": 11.1, "refractive_index": 4.17, "principal_refractive_indices": [3.881, 4.258, 4.36], "birefringence": 0.479, "reflectance_below_the_gap": 0.376, "electronic_polarisability_Å3_per_formula_unit": 8.83, "static_permittivity_tensor": [[27.1, 0, 0], [0, 25.6, 0], [0, 0, 32.8]], "electronic_permittivity_tensor": [[18.1, 0, 0], [0, 19.0, 0], [0, 0, 15.1]], "born_charges_e": [{"site": "Ru", "mean": -5.84, "tensor": [[-5.95, 0.09, 0], [1.27, -4.9, 0], [0, 0, -6.67]]}, {"site": "P", "mean": 2.92, "tensor": [[2.97, 0.25, 0], [0.18, 2.45, 0], [0, 0, 3.33]]}], "infrared_active_frequencies_cm-1": [211, 225, 271, 287, 298, 360, 368], "permittivity_that_each_adds": [0.02, 0.04, 5.91, 1.03, 0.9, 2.05, 1.14], "other_optical_frequencies_cm-1": [198, 224, 266, 277, 423, 445, 488, 507], "highest_polar_longitudinal_frequency_cm-1": 426}, "structure": {"cell": {"a": 5.116, "b": 5.902, "c": 2.896}, "sites": [["Ru", "2a", 0, 0, 0], ["P", "4g", 0.1628, 0.3736, 0]], "relaxed_in": "r²SCAN", "starting_structure": "a measured one from the Crystallography Open Database"}, "ground_state": {"method": "r²SCAN", "program": "dft", "energy_above_hull_meV_per_atom": 0, "magnetic_order": "none"}, "notes_on_the_results": {"notes": ["The k-mesh may be coarse for the vibrations. It wasn't refined further, since a small error in their forces would change the static permittivity by under 4%.", "The least direct gap is only 1.12 eV in r²SCAN, whose gaps are usually too narrow, so the electronic permittivity and the figures that follow from it may be too large. In our tests r²SCAN's ε∞ was 7% above measurement in GaAs, but 29% in Cu₂O, whose band edge has d states.", "Of the 11.1 that the ions add to the mean permittivity, 5.91 comes from the vibration at 271 cm⁻¹ (kinetic energy 62% P and 38% Ru), 2.05 from that at 360 cm⁻¹ (73% P and 27% Ru) and 1.14 from that at 368 cm⁻¹ (68% P and 32% Ru). The polar vibrations' mean frequency, weighted by what each adds and taken over inverse squares, is 294 cm⁻¹.", "The lowest optical vibration's kinetic energy is 97% Ru, and the highest one's 100% P.", "The structure's symmetry forbids piezoelectricity.", "The remaining notes are on the crystal's structure and ground state.", "At its size, the gap in r²SCAN is typically 20 to 40% too narrow, by our tests, and can be under half the real one."]}, "run_times": {"this_property": ["r²SCAN DFPT Γ-point phonons, permittivity and Born charges with their ground state (6 atoms, 270 k-points, further k-points of its own for the field's response): 18 s on 16 vCPUs (AMD EPYC)."]}}